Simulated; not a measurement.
{"formula": "LaNi12B6", "space_group": "Cmc2_1", "property": "sound speeds, the Debye temperature, and rough estimates of the thermal conductivity", "method": {"name": "Christoffel's equation for sound, starting from the crystal as relaxed in AM05", "program": "VASP 6.6.1", "in_general": "The elastic constants, from strained cells in the ground state's own method, give the speeds and the Debye temperature. Cahill's model gives the conductivity of a glass, and Slack's formula a rough one for the crystal, with no scattering calculated and the anharmonicity guessed from Poisson's ratio. In our test on 51 measured crystals, with r²SCAN's elastic constants, Slack's was typically off by a factor of 2.6, either way. The ground state's own program gives the stresses. Our own scripts fit the elastic constants to them, and apply the published formulas."}, "values": {"longitudinal_sound_speed_of_a_polycrystal_in_km/s": null, "shear_sound_speed_of_a_polycrystal_in_km/s": null, "Debye_mean_of_the_sound_speeds_in_km/s": null, "highest_sound_speed_in_any_direction_in_km/s": null, "lowest_sound_speed_in_any_direction_in_km/s": null, "acoustic_impedance_of_a_polycrystal_in_MRayl": null, "Debye_temperature_from_the_elastic_constants_in_K": null, "least_lattice_thermal_conductivity_at_300_K_by_Cahill's_model_in_W/(m_K)": null, "lattice_thermal_conductivity_at_300_K_by_Slack's_formula_in_W/(m_K)": null}, "structure": {"cell": {"a": 9.5, "b": 7.32, "c": 10.952}, "sites": [["La", "4a", 0, 0.1678, -0.0001], ["Ni", "4a", 0, 0.2221, 0.4003], ["Ni", "4a", 0, 0.4312, 0.5836], ["Ni", "8b", 0.1333, 0.0117, 0.245], ["Ni", "8b", 0.1325, 0.3283, 0.7641], ["Ni", "8b", 0.1326, 0.3414, 0.225], ["Ni", "8b", 0.1821, 0.1884, 0.5627], ["Ni", "8b", 0.1906, 0.4657, 0.4324], ["B", "4a", 0, 0.1651, 0.6653], ["B", "4a", 0, 0.4851, 0.3387], ["B", "8b", 0.2063, 0.1929, 0.3779], ["B", "8b", 0.2143, 0.4619, 0.6141]], "relaxed_in": "AM05", "starting_structure": "a measured one from the Crystallography Open Database"}, "notes_on_the_results": {"notes": ["Sound, from the elastic constants by VASP's AM05: not settled, since a strained cell's calculation failed."]}, "run_times": {"this_calculation": ["The learned potential PET-OMat, finite-difference Hessian to precondition DFT's relaxation (38 atoms): 31 s on 4 vCPUs (AMD EPYC).", "VASP, AM05 relaxation in a fixed cell for the elastic constants, unfinished (38 atoms, 600 k-points): 10 h on 32 vCPUs (AMD EPYC).", "Together these used 333 vCPU-hours."]}}